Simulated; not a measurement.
{"formula": "NiCo2PdTe6", "space_group": "R3", "property": "band gap", "method": {"name": "HSE06, without phonons or spin–orbit coupling", "program": "dft", "known_error": "In our tests HSE06 left no gap in two magnets that are measured to have one of about 1 eV or more."}, "notes": ["The calculation keeps the crystal's symmetry, so it could miss a gap that needs orbitals or charges to order, or atoms to pair.", "The remaining notes are on the crystal's structure and ground state.", "r²SCAN can give a metal moments that are too large, or that the real one lacks, and can choose the wrong order."], "structure": {"cell": {"a": 6.682, "c": 17.182}, "sites": [["Ni", "3a", 0, 0, 0], ["Co", "3a", 0, 0, 0.199], ["Co", "3a", 0, 0, 0.6956], ["Pd", "3a", 0, 0, 0.4979], ["Te", "9b", -0.0179, 0.3378, 0.935], ["Te", "9b", 0.0406, 0.6817, 0.7646]], "relaxed_in": "r²SCAN", "starting_structure": "a calculated one from the Alexandria database"}, "values": {"band_gap_eV": 0.0}, "ground_state": {"method": "r²SCAN", "program": "dft", "energy_above_hull_meV_per_atom": 80, "band_gap_eV": 0.0, "band_gap_with_spin_orbit_eV": 0.0, "magnetic_order": "ferromagnetic"}, "notes_on_the_results": {"notes": ["Neither spin has a gap at the Fermi level in HSE06."]}, "run_times": {"this_property": ["HSE06 single point with band energies, 2 runs (10 atoms, 4×4×4 k-mesh, bands at 9 k-points, spin-polarised): 4.7 to 4.8 min each on 16 vCPUs (Intel Xeon).", "PBEsol+U single point, 6 runs (10 atoms, 16 k-points, spin-polarised): 9 to 23 s each on 4 vCPUs (Intel Xeon), summing to 1.9 min.", "PBEsol+U search for the lowest filling of the orbitals (10 atoms, 16 k-points, spin-polarised, light settings): 43 s on 4 vCPUs (Intel Xeon).", "Together these used 2.7 vCPU-hours."]}}